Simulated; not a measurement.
{"formula": "Ca5PtGe2", "space_group": "I4/mcm", "property": "plasma frequency and Fermi velocity", "method": {"name": "r²SCAN", "program": "The DFT code and BoltzTraP2 26.3.1", "known_error": "In our tests on 28 metals, its plasma frequencies missed the measured ones by 13% in the median and were mostly too high, most of all in the magnets Fe and FeSn, at 1.7 and 2.6 times the measured."}, "notes": ["BoltzTraP2 interpolated the bands from 330 irreducible k-points. The sums over the Fermi surface are at 300 K, without spin–orbit coupling. The plasma frequency is Drude's, unscreened. All electrons are taken to have one mean free path λ, which isn't calculated. Correlations that make electrons heavier are left out."], "values": {"plasma_frequency_eV": 1.66, "rms_fermi_velocity_1e5_m_per_s": 3.07, "resistivity_times_mean_free_path_1e-16_ohm_m2": 57.5, "lowest_plasma_frequency_eV": 1.63, "highest_plasma_frequency_eV": 1.7, "resistivity_times_mean_free_path_along_best_axis_1e-16_ohm_m2": 54.8, "resistivity_times_mean_free_path_along_worst_axis_1e-16_ohm_m2": 59.0}, "structure": {"cell": {"a": 7.595, "c": 14.722}, "sites": [["Ca", "4c", 0, 0, 0], ["Ca", "16l", 0.1767, 0.6767, 0.1448], ["Pt", "4a", 0, 0, 0.25], ["Ge", "8h", 0.382, 0.882, 0]], "relaxed_in": "r²SCAN", "starting_structure": "a calculated one from the Alexandria database"}, "ground_state": {"method": "r²SCAN", "program": "dft", "energy_above_hull_meV_per_atom": 83, "magnetic_order": "none"}, "notes_on_the_results": {"notes": ["The plasma frequency is 1.63 eV in the ab plane and 1.70 along c, with a root mean square of 1.66. On their own k-mesh, these sums have 0.30 states per eV and atom at the Fermi level.", "The resistivity times λ is 59.0 × 10⁻¹⁶ Ω m² in the ab plane and 54.8 along c, with a harmonic mean of 57.5."]}, "run_times": {"this_property": ["r²SCAN single point with band energies, 7 runs (16 atoms, 147 k-points): from 10 s (bands at 27 k-points) to 53 s (bands at 330 k-points) on 16 vCPUs, summing to 4.0 min.", "BoltzTraP2, band interpolation and Boltzmann transport, 4 runs (16 atoms, 6 bands): from 2 s (27 irreducible k-points) to 4 s (330 irreducible k-points) on 4 vCPUs (AMD EPYC), summing to 11 s.", "Together these used 64 vCPU-minutes."]}}